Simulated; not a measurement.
{"formula": "La2RhGe2", "space_group": "C2/m", "property": "electric field gradients and quadrupole couplings", "method": {"name": "r²SCAN", "program": "dft", "known_error": "In our tests on 74 crystals, 83 quadrupole couplings of various elements lay typically 10% from the measured ones, and within 25% four times in five, though small ones can be far off."}, "notes": ["The gradients are for atoms at rest. Vzz is the tensor's principal value of largest size. A coupling is the size of eQVzz/h, for the isotope's tabulated quadrupole moment Q (Stone, IAEA, INDC(NDS)-0833, 2021). A site's number counts its element's sites in the structure's order."], "caution": "Some of these results are doubtful; see the notes after them.", "values": {"sites": {"La1": {"Vzz_1e21_V_per_m2": -5.25, "asymmetry": 0.08, "Vzz_axis": "along c", "isotope": "139La", "quadrupole_coupling_size_MHz": 26.1, "highest_NQR_line_MHz": 5.6}, "La2": {"Vzz_1e21_V_per_m2": -6.5, "asymmetry": 0.41, "Vzz_axis": "at 29° to its shortest bond (to Ge)", "isotope": "139La", "quadrupole_coupling_size_MHz": 32.4, "highest_NQR_line_MHz": 6.82}, "Rh": {"Vzz_1e21_V_per_m2": 14.2, "asymmetry": 0.28}, "Ge1": {"Vzz_1e21_V_per_m2": 5.5, "asymmetry": 0.28, "isotope": "73Ge", "quadrupole_coupling_size_MHz": 26.1, "highest_NQR_line_MHz": 4.32}, "Ge2": {"Vzz_1e21_V_per_m2": 10.0, "asymmetry": 0.37, "isotope": "73Ge", "quadrupole_coupling_size_MHz": 47.5, "highest_NQR_line_MHz": 7.83}}}, "structure": {"cell": {"a": 11.28, "b": 4.295, "c": 11.374, "beta": 118.09}, "sites": [["La", "4i", 0.0963, 0, 0.3899], ["La", "4i", 0.2918, 0, 0.8569], ["Rh", "4i", 0.446, 0, 0.1965], ["Ge", "4i", 0.0453, 0, 0.9182], ["Ge", "4i", 0.3863, 0, 0.3876]], "relaxed_in": "r²SCAN", "starting_structure": "a calculated one from the Alexandria database"}, "ground_state": {"method": "r²SCAN", "program": "dft", "energy_above_hull_meV_per_atom": 16, "magnetic_order": "none"}, "notes_on_the_results": {"notes": ["At Rh, Ge1 and Ge2, a coarser mesh of k-points may change the gradient by up to a quarter, or by 0.04 × 10²¹ V/m² where it is small.", "The remaining notes are on the crystal's structure and ground state.", "Learned potentials relaxed some other structures of this formula and put them higher, and DFT didn't calculate them, so one may still be lower."]}, "run_times": {"this_property": ["r²SCAN single point with electric field gradients, 2 runs (10 atoms): 35 s (960 k-points) and 39 s (1,680 k-points) on 16 vCPUs (AMD EPYC)."]}}